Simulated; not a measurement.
{"material": "amorphous Mg₁O₀.₆₁N₀.₂₆ on monolayer WSe₂", "family": "amorphous insulators on monolayer channels", "design": {"channel": "WSe2", "host": "Mg", "guest": null, "share": 0.3, "nitrogen": 0.3}, "what": "one periodic stack of amorphous Mg₁O₀.₆₁N₀.₂₆ and monolayer WSe₂, with two interfaces", "formula": "Mg88W12H8N24O56Se24", "method": "A stack is periodic, with one perfect trigonal prismatic sheet of 12 formula units between the two faces of a film of the insulator. The film was melted and quenched alone by the learned potential PET-MAD, with every mass set to 25 u, and four hydrogens on each face, which extra anions balance (two H₂O in an oxide). Restraints kept it within 21 Å, the anions apart, and each hydrogen on an anion near its face. That potential, with D3's dispersion, laid the sheet on the film and set the stack's height. Then r²SCAN+rVV10 relaxed its atoms for up to about eight steps at Γ, and r²SCAN at one other k-point lined up the sheet and the film's middle by the potentials at their atoms. The insulator's edges are medians over 6 cells of the glass alone, which PET-MAD quenched and r²SCAN relaxed. They are from PBE0 with 1/ε∞ of exact exchange, in one snapshot of PET-MAD's zero-point and 300 K vibrations. The sheet is cut from the 2H crystal, as r²SCAN+rVV10 relaxes that. Its edges are the free sheet's in HSE06, each moved as spin–orbit coupling moves r²SCAN's. The code is our DFT code, but for the crystal, the spin–orbit shifts and the glass's ε∞, which are VASP's.", "check_against_measurements": {"summary": "This method failed its check, against 20 barriers for holes by photoemission on MoS₂ and WS₂ of one or more layers. A change of insulator was 1.31 eV off (root mean square), where 0.5 was allowed and predicting no change gives 1.28. The values were 1.0 eV off, and the worst, one each of TiO₂ and ZnO, 2.5 eV. Three changes of channel on silica were 0.95 eV off, against 0.57. Six conduction edges by internal photoemission were from 0.4 eV too low to 1.4 eV too high. These figures are from before hydrogen was tethered to the anions in the melt. The channel's gap, which the barrier for electrons subtracts, is unchecked, as are the density, the permittivity and the bonds.", "properties": {}}, "caveats": ["The barriers rest on the dipoles of the film's faces, which the potential and the assumed amount of hydrogen set, and the standard errors leave that out. The potential feels no long-range field, and nothing keeps a film unpolarised. So a stack's barriers are for the film's middle, between faces whose own can differ by 2 eV. An insulator that is grown on a sheet may meet it quite differently, and its screening of the sheet's gap isn't included.", "A stack has a gap if r²SCAN gives it over 0.3 eV at its one k-point. The others are averaged in, and the mean is unsound if they are the majority.", "By our own rule, a cell is partly crystallised if its cations' strongest Bragg peak is over half a perfect crystal's. Glassy ones have 0.15 to 0.4 of it, and some lie between.", "The hybrid's gaps of these glasses can miss those of real films by about 2 eV either way. Silica's is 9.9 eV against a measured 8.9 (Afanas'ev and Stesmans, 2000).", "The quick quench leaves defects in some films, such as molecules of water, or silicon with under four anions."], "this_stack": {"electron_barrier_ev": 1.579, "hole_barrier_ev": -0.088, "r2scan_gap_at_one_k_point_ev": 0.542}, "mean_of_all_stacks": {"electron_barrier_ev": 1.495, "hole_barrier_ev": -0.004, "percent_with_a_gap": 75.0}, "partly_crystallised": false, "strongest_bragg_peak_of_the_cations": 0.154, "closest_pair_across_without_hydrogen": {"atoms": "Se–Mg", "angstrom": 2.65}, "hydrogens_on_no_anion": 0, "oxygens_with_two_or_more_hydrogens": 0, "quench_ps": 15.3, "structure_from_learned_potential": {"lattice_angstrom": [[11.424, 0.0, 0.0], [-5.712, 9.894, 0.0], [0.0, 0.0, 27.194]], "sites_fractional": [["W", 0.1088, 0.6461, 0.0637], ["Se", 0.7768, 0.3128, 0.0024], ["Se", 0.7749, 0.3143, 0.1252], ["W", 0.278, 0.9799, 0.0636], ["Se", 0.9433, 0.6472, 0.0021], ["Se", 0.9412, 0.6463, 0.1241], ["W", 0.1088, 0.1467, 0.0638], ["Se", 0.7731, 0.8123, 0.0031], ["Se", 0.774, 0.8103, 0.1256], ["W", 0.2747, 0.4818, 0.0631], ["Se", 0.9382, 0.1431, 0.0051], ["Se", 0.9414, 0.1448, 0.125], ["W", 0.4426, 0.8136, 0.0642], ["Se", 0.107, 0.4787, 0.0021], ["Se", 0.1092, 0.4808, 0.1251], ["W", 0.4424, 0.314, 0.063], ["Se", 0.1098, 0.9798, 0.0042], ["Se", 0.1104, 0.9796, 0.1244], ["W", 0.6072, 0.6459, 0.0638], ["Se", 0.2743, 0.3138, 0.0021], ["Se", 0.2742, 0.315, 0.1227], ["W", 0.7714, 0.9763, 0.0651], ["Se", 0.442, 0.6476, 0.0024], ["Se", 0.4412, 0.6459, 0.1252], ["W", 0.6099, 0.1466, 0.0636], ["Se", 0.2758, 0.8121, 0.0025], ["Se", 0.2749, 0.8128, 0.1252], ["W", 0.7752, 0.4796, 0.0631], ["Se", 0.4436, 0.1473, 0.0025], ["Se", 0.4433, 0.1475, 0.1246], ["W", 0.9404, 0.8121, 0.0637], ["Se", 0.6091, 0.4808, 0.0021], ["Se", 0.6086, 0.4794, 0.1245], ["W", 0.9418, 0.3141, 0.0645], ["Se", 0.609, 0.9791, 0.0026], ["Se", 0.6072, 0.9801, 0.1259], ["Mg", 0.9188, 0.5434, 0.7794], ["Mg", 0.5362, 0.0259, 0.351], ["O", 0.5617, 0.1239, 0.2826], ["N", 0.695, 0.2423, 0.6632], ["Mg", 0.2626, 0.5491, 0.619], ["Mg", 0.4207, 0.1596, 0.8975], ["Mg", 0.2801, 0.8789, 0.6238], ["Mg", 0.3039, 0.2282, 0.5963], ["Mg", 0.7582, 0.4471, 0.8652], ["Mg", 0.1031, 0.886, 0.9125], ["N", 0.2123, 0.9566, 0.287], ["Mg", 0.0999, 0.1132, 0.4081], ["Mg", 0.0311, 0.3871, 0.8513], ["Mg", 0.2038, 0.2824, 0.8226], ["Mg", 0.3424, 0.6437, 0.8618], ["Mg", 0.2897, 0.527, 0.4713], ["Mg", 0.2133, 0.535, 0.3513], ["O", 0.112, 0.7113, 0.4536], ["N", 0.3788, 0.803, 0.286], ["O", 0.7426, 0.8142, 0.4423], ["Mg", 0.9427, 0.663, 0.6916], ["O", 0.7143, 0.6023, 0.5463], ["O", 0.0437, 0.4464, 0.612], ["O", 0.7275, 0.8938, 0.5457], ["N", 0.6186, 0.2378, 0.8688], ["O", 0.9743, 0.2486, 0.6906], ["Mg", 0.742, 0.2426, 0.8021], ["Mg", 0.4064, 0.4585, 0.2726], ["Mg", 0.8013, 0.8302, 0.6994], ["O", 0.9475, 0.8685, 0.2338], ["N", 0.8545, 0.7172, 0.7431], ["Mg", 0.7552, 0.9962, 0.4269], ["Mg", 0.4243, 0.4957, 0.6623], ["Mg", 0.3306, 0.2593, 0.7169], ["N", 0.4922, 0.6472, 0.604], ["O", 0.2252, 0.333, 0.7497], ["N", 0.3351, 0.5982, 0.6948], ["N", 0.3284, 0.0012, 0.4896], ["Mg", 0.4941, 0.4998, 0.558], ["O", 0.5282, 0.5923, 0.7876], ["O", 0.6333, 0.0463, 0.4615], ["Mg", 0.8975, 0.6961, 0.5845], ["O", 0.2006, 0.1876, 0.5332], ["O", 0.1051, 0.4078, 0.5042], ["O", 0.983, 0.8526, 0.5264], ["N", 0.7492, 0.9589, 0.2556], ["O", 0.8395, 0.5374, 0.635], ["N", 0.0699, 0.0806, 0.8082], ["O", 0.0354, 0.1051, 0.334], ["Mg", 0.9267, 0.4933, 0.2962], ["O", 0.7153, 0.0395, 0.3619], ["O", 0.0581, 0.9167, 0.3978], ["O", 0.2549, 0.3609, 0.6237], ["Mg", 0.4851, 0.7699, 0.6645], ["O", 0.2385, 0.4719, 0.2855], ["Mg", 0.7363, 0.75, 0.8861], ["Mg", 0.2676, 0.163, 0.2781], ["Mg", 0.0556, 0.2869, 0.6269], ["Mg", 0.6673, 0.4103, 0.5253], ["Mg", 0.9907, 0.5702, 0.4074], ["O", 0.3753, 0.7325, 0.4927], ["Mg", 0.7689, 0.7838, 0.2594], ["Mg", 0.6926, 0.5791, 0.7811], ["Mg", 0.6342, 0.3897, 0.6295], ["Mg", 0.0672, 0.623, 0.6128], ["Mg", 0.2642, 0.8437, 0.8267], ["O", 0.5867, 0.3208, 0.4632], ["N", 0.9474, 0.1106, 0.4588], ["Mg", 0.6886, 0.7369, 0.5831], ["O", 0.3673, 0.9363, 0.3912], ["Mg", 0.666, 0.5974, 0.3307], ["Mg", 0.576, 0.7785, 0.8191], ["O", 0.9294, 0.2735, 0.7943], ["Mg", 0.5701, 0.2882, 0.3155], ["O", 0.5179, 0.6749, 0.8829], ["Mg", 0.6833, 0.4358, 0.4025], ["Mg", 0.0666, 0.2809, 0.2968], ["Mg", 0.2435, 0.8178, 0.3343], ["O", 0.4073, 0.1646, 0.7572], ["Mg", 0.9741, 0.4315, 0.5411], ["Mg", 0.6004, 0.293, 0.7191], ["Mg", 0.7391, 0.2134, 0.5922], ["N", 0.0462, 0.6212, 0.2394], ["O", 0.0785, 0.7843, 0.6413], ["O", 0.5695, 0.5247, 0.3921], ["O", 0.863, 0.8498, 0.6278], ["O", 0.8265, 0.8003, 0.3315], ["Mg", 0.3494, 0.5404, 0.7641], ["Mg", 0.8962, 0.4037, 0.6697], ["O", 0.6752, 0.0684, 0.7675], ["N", 0.5582, 0.0189, 0.5767], ["O", 0.5786, 0.6409, 0.2751], ["Mg", 0.2033, 0.7213, 0.5159], ["O", 0.2655, 0.7192, 0.5889], ["Mg", 0.8643, 0.7798, 0.4008], ["Mg", 0.9891, 0.8857, 0.7781], ["Mg", 0.494, 0.5033, 0.856], ["N", 0.4005, 0.306, 0.226], ["Mg", 0.9536, 0.0196, 0.8712], ["Mg", 0.0781, 0.9529, 0.6372], ["Mg", 0.0486, 0.2146, 0.5212], ["Mg", 0.7958, 0.2474, 0.3613], ["Mg", 0.8418, 0.0598, 0.7949], ["Mg", 0.2398, 0.6976, 0.7221], ["Mg", 0.2003, 0.8997, 0.4311], ["O", 0.1708, 0.8895, 0.7762], ["Mg", 0.0774, 0.812, 0.238], ["Mg", 0.6026, 0.6225, 0.4535], ["O", 0.7783, 0.3147, 0.5306], ["Mg", 0.7858, 0.1068, 0.7058], ["Mg", 0.389, 0.9759, 0.2603], ["Mg", 0.3706, 0.3788, 0.3857], ["O", 0.7627, 0.9066, 0.8409], ["Mg", 0.5497, 0.8047, 0.271], ["N", 0.3829, 0.904, 0.6904], ["O", 0.4382, 0.4922, 0.4905], ["Mg", 0.9515, 0.6915, 0.4885], ["O", 0.9294, 0.8569, 0.9023], ["Mg", 0.2371, 0.0627, 0.8168], ["Mg", 0.7383, 0.1354, 0.2649], ["Mg", 0.0311, 0.324, 0.4367], ["O", 0.0034, 0.6196, 0.5452], ["Mg", 0.8331, 0.9942, 0.3254], ["O", 0.8821, 0.3645, 0.4195], ["O", 0.6895, 0.5698, 0.8602], ["Mg", 0.5557, 0.0373, 0.6515], ["N", 0.3844, 0.7699, 0.8018], ["Mg", 0.3686, 0.2897, 0.4903], ["Mg", 0.2214, 0.626, 0.2575], ["O", 0.1128, 0.1894, 0.2396], ["Mg", 0.1734, 0.0028, 0.5281], ["Mg", 0.4448, 0.1035, 0.5508], ["Mg", 0.8021, 0.9856, 0.6099], ["N", 0.9615, 0.5216, 0.8526], ["O", 0.4072, 0.3193, 0.3205], ["O", 0.84, 0.6079, 0.4299], ["O", 0.3816, 0.2909, 0.851], ["O", 0.7399, 0.4701, 0.326], ["O", 0.0977, 0.6195, 0.3458], ["O", 0.255, 0.0283, 0.5967], ["Mg", 0.0409, 0.9327, 0.324], ["N", 0.2201, 0.4252, 0.4045], ["Mg", 0.489, 0.935, 0.7564], ["O", 0.2308, 0.4644, 0.8363], ["Mg", 0.522, 0.2793, 0.8121], ["N", 0.897, 0.2975, 0.2976], ["O", 0.8743, 0.0, 0.7315], ["Mg", 0.8698, 0.9186, 0.4965], ["O", 0.5021, 0.3789, 0.6824], ["O", 0.9046, 0.1663, 0.5805], ["Mg", 0.6979, 0.0375, 0.5254], ["O", 0.3032, 0.2079, 0.4239], ["Mg", 0.934, 0.0266, 0.2217], ["O", 0.1737, 0.0843, 0.6912], ["N", 0.996, 0.2178, 0.8942], ["Mg", 0.0622, 0.1444, 0.7319], ["O", 0.6038, 0.2177, 0.3791], ["O", 0.6682, 0.9381, 0.6649], ["N", 0.0316, 0.5505, 0.72], ["Mg", 0.4399, 0.1499, 0.4263], ["Mg", 0.0657, 0.3904, 0.7401], ["N", 0.4982, 0.3171, 0.5687], ["Mg", 0.4356, 0.9112, 0.4602], ["Mg", 0.462, 0.7912, 0.5593], ["Mg", 0.2767, 0.9935, 0.7198], ["N", 0.7063, 0.3981, 0.7802], ["Mg", 0.7161, 0.2487, 0.4605], ["N", 0.2744, 0.9774, 0.8774], ["H", 0.4984, 0.3265, 0.2265], ["H", 0.0037, 0.5713, 0.2074], ["H", 0.1601, 0.2483, 0.2134], ["H", 0.3799, 0.2927, 0.1896], ["H", 0.9094, 0.1983, 0.9121], ["H", 0.0085, 0.5979, 0.8777], ["H", 0.0635, 0.2478, 0.9225], ["H", 0.6348, 0.1751, 0.8909]]}, "structure_after_r2scan": {"lattice_angstrom": [[11.424, 0.0, 0.0], [-5.712, 9.894, 0.0], [0.0, 0.0, 27.194]], "sites_fractional": [["W", 0.0776, 0.5359, 0.0628], ["Se", 0.7435, 0.1995, 0.0009], ["Se", 0.744, 0.2015, 0.1245], ["W", 0.2469, 0.8667, 0.0628], ["Se", 0.91, 0.5338, 0.0006], ["Se", 0.9078, 0.5318, 0.1236], ["W", 0.0765, 0.0327, 0.062], ["Se", 0.7424, 0.7002, 0.0011], ["Se", 0.7423, 0.6992, 0.1249], ["W", 0.2441, 0.3675, 0.0625], ["Se", 0.9085, 0.0329, 0.0019], ["Se", 0.9103, 0.0345, 0.1227], ["W", 0.4104, 0.7008, 0.062], ["Se", 0.0783, 0.3703, 0.0021], ["Se", 0.0781, 0.3692, 0.1243], ["W", 0.41, 0.2, 0.0622], ["Se", 0.0782, 0.8644, 0.0031], ["Se", 0.0778, 0.8658, 0.1236], ["W", 0.5764, 0.534, 0.0624], ["Se", 0.2427, 0.2, 0.0002], ["Se", 0.2411, 0.1972, 0.1227], ["W", 0.7417, 0.8652, 0.0631], ["Se", 0.41, 0.5335, 0.0006], ["Se", 0.4103, 0.5351, 0.1237], ["W", 0.5782, 0.0338, 0.0631], ["Se", 0.2441, 0.7004, 0.0004], ["Se", 0.2448, 0.7004, 0.1246], ["W", 0.743, 0.366, 0.0617], ["Se", 0.4126, 0.034, 0.0012], ["Se", 0.4115, 0.0349, 0.1246], ["W", 0.9077, 0.6985, 0.0629], ["Se", 0.5762, 0.3674, 0.0004], ["Se", 0.5777, 0.3668, 0.1232], ["W", 0.9105, 0.2024, 0.0627], ["Se", 0.5775, 0.8675, 0.0008], ["Se", 0.5758, 0.8659, 0.1246], ["Mg", 0.926, 0.5592, 0.7818], ["Mg", 0.5456, 0.055, 0.351], ["O", 0.5661, 0.1494, 0.2814], ["N", 0.7041, 0.2659, 0.6647], ["Mg", 0.2722, 0.5712, 0.6183], ["Mg", 0.423, 0.1687, 0.8969], ["Mg", 0.29, 0.9027, 0.6236], ["Mg", 0.3162, 0.2553, 0.5953], ["Mg", 0.7617, 0.4616, 0.8657], ["Mg", 0.0936, 0.8956, 0.9062], ["N", 0.2153, 0.9861, 0.2842], ["Mg", 0.1132, 0.1481, 0.4091], ["Mg", 0.0227, 0.3932, 0.8562], ["Mg", 0.2129, 0.3016, 0.8264], ["Mg", 0.3385, 0.6513, 0.8645], ["Mg", 0.3042, 0.5531, 0.4701], ["Mg", 0.2234, 0.5633, 0.3509], ["O", 0.1213, 0.7377, 0.4537], ["N", 0.3836, 0.8295, 0.2847], ["O", 0.7566, 0.8432, 0.4407], ["Mg", 0.9506, 0.6865, 0.6933], ["O", 0.7296, 0.6307, 0.5436], ["O", 0.0536, 0.4692, 0.6139], ["O", 0.7446, 0.9248, 0.5442], ["N", 0.6205, 0.2493, 0.8699], ["O", 0.9843, 0.2678, 0.6931], ["Mg", 0.7428, 0.2558, 0.8027], ["Mg", 0.4123, 0.4903, 0.2722], ["Mg", 0.8021, 0.8535, 0.6977], ["O", 0.9403, 0.8847, 0.2199], ["N", 0.8527, 0.7379, 0.7422], ["Mg", 0.7671, 0.0256, 0.4267], ["Mg", 0.44, 0.5217, 0.6596], ["Mg", 0.3384, 0.2845, 0.7176], ["N", 0.5048, 0.6727, 0.6017], ["O", 0.2328, 0.3571, 0.7542], ["N", 0.3503, 0.6223, 0.6932], ["N", 0.3448, 0.0383, 0.4887], ["Mg", 0.5098, 0.527, 0.5562], ["O", 0.529, 0.6036, 0.7928], ["O", 0.6423, 0.0719, 0.4613], ["Mg", 0.9094, 0.723, 0.5852], ["O", 0.2139, 0.2157, 0.5324], ["O", 0.118, 0.4404, 0.5047], ["O", 0.9972, 0.8806, 0.5252], ["N", 0.7552, 0.9847, 0.2553], ["O", 0.851, 0.5618, 0.6355], ["N", 0.0707, 0.0996, 0.8145], ["O", 0.0441, 0.1353, 0.3336], ["Mg", 0.9319, 0.5208, 0.2948], ["O", 0.7253, 0.068, 0.3613], ["O", 0.0702, 0.9488, 0.3996], ["O", 0.2644, 0.3827, 0.625], ["Mg", 0.4973, 0.7934, 0.6624], ["O", 0.2432, 0.5, 0.2844], ["Mg", 0.7335, 0.7613, 0.8889], ["Mg", 0.2734, 0.1953, 0.2744], ["Mg", 0.0659, 0.3096, 0.6292], ["Mg", 0.6799, 0.4352, 0.5257], ["Mg", 0.0015, 0.598, 0.4069], ["O", 0.3833, 0.7568, 0.4921], ["Mg", 0.7761, 0.8095, 0.2568], ["Mg", 0.697, 0.5975, 0.7823], ["Mg", 0.6454, 0.4139, 0.6307], ["Mg", 0.075, 0.646, 0.6133], ["Mg", 0.2603, 0.8522, 0.8252], ["O", 0.5999, 0.3497, 0.4628], ["N", 0.9602, 0.1428, 0.4584], ["Mg", 0.7018, 0.7649, 0.5799], ["O", 0.3752, 0.9629, 0.3905], ["Mg", 0.6768, 0.6245, 0.3293], ["Mg", 0.5748, 0.79, 0.8222], ["O", 0.9314, 0.292, 0.7956], ["Mg", 0.5787, 0.3157, 0.3141], ["O", 0.517, 0.6888, 0.8872], ["Mg", 0.6931, 0.4616, 0.4016], ["Mg", 0.0719, 0.31, 0.296], ["Mg", 0.2513, 0.8452, 0.3342], ["O", 0.4126, 0.1874, 0.7581], ["Mg", 0.9809, 0.451, 0.5432], ["Mg", 0.6082, 0.3162, 0.7203], ["Mg", 0.7481, 0.2351, 0.5938], ["N", 0.0514, 0.6523, 0.2374], ["O", 0.088, 0.8084, 0.6422], ["O", 0.5807, 0.5521, 0.3906], ["O", 0.8744, 0.8751, 0.6269], ["O", 0.8445, 0.8297, 0.3286], ["Mg", 0.364, 0.5639, 0.761], ["Mg", 0.9052, 0.4276, 0.6704], ["O", 0.6793, 0.081, 0.769], ["N", 0.5666, 0.0396, 0.5781], ["O", 0.5867, 0.6698, 0.275], ["Mg", 0.2042, 0.7265, 0.5154], ["O", 0.273, 0.7403, 0.5889], ["Mg", 0.8775, 0.808, 0.3996], ["Mg", 0.9868, 0.9121, 0.7755], ["Mg", 0.4956, 0.5165, 0.8605], ["N", 0.3978, 0.345, 0.2212], ["Mg", 0.9446, 0.0312, 0.8755], ["Mg", 0.0886, 0.9784, 0.6384], ["Mg", 0.0623, 0.2441, 0.5213], ["Mg", 0.8061, 0.2764, 0.3602], ["Mg", 0.8469, 0.0765, 0.7983], ["Mg", 0.2482, 0.7147, 0.721], ["Mg", 0.2102, 0.9274, 0.4328], ["O", 0.1716, 0.9101, 0.7763], ["Mg", 0.0758, 0.8404, 0.2367], ["Mg", 0.6199, 0.649, 0.4528], ["O", 0.7858, 0.3339, 0.5313], ["Mg", 0.7962, 0.125, 0.7081], ["Mg", 0.3934, 0.0014, 0.2594], ["Mg", 0.3814, 0.4075, 0.3841], ["O", 0.7623, 0.9156, 0.8422], ["Mg", 0.5559, 0.8318, 0.2715], ["N", 0.3914, 0.9249, 0.6912], ["O", 0.4526, 0.5186, 0.489], ["Mg", 0.9585, 0.7152, 0.4888], ["O", 0.9217, 0.875, 0.912], ["Mg", 0.2367, 0.0777, 0.818], ["Mg", 0.7436, 0.1611, 0.2645], ["Mg", 0.0419, 0.3535, 0.4368], ["O", 0.0099, 0.6397, 0.5454], ["Mg", 0.842, 0.0202, 0.325], ["O", 0.8923, 0.3922, 0.4188], ["O", 0.6907, 0.5822, 0.8648], ["Mg", 0.5652, 0.0606, 0.6533], ["N", 0.3824, 0.777, 0.8022], ["Mg", 0.3832, 0.3146, 0.4892], ["Mg", 0.2231, 0.654, 0.258], ["O", 0.1125, 0.2159, 0.2383], ["Mg", 0.1869, 0.0304, 0.5284], ["Mg", 0.458, 0.1306, 0.5514], ["Mg", 0.8143, 0.0114, 0.609], ["N", 0.9672, 0.5408, 0.8554], ["O", 0.4173, 0.3485, 0.317], ["O", 0.8502, 0.6357, 0.4283], ["O", 0.3866, 0.3042, 0.8543], ["O", 0.7493, 0.4976, 0.3242], ["O", 0.1066, 0.6468, 0.3441], ["O", 0.2653, 0.0546, 0.5976], ["Mg", 0.0598, 0.9697, 0.3279], ["N", 0.2295, 0.4519, 0.4037], ["Mg", 0.4934, 0.946, 0.7572], ["O", 0.221, 0.4647, 0.8515], ["Mg", 0.5258, 0.2973, 0.8133], ["N", 0.9023, 0.3256, 0.2952], ["O", 0.8868, 0.0179, 0.7353], ["Mg", 0.886, 0.9498, 0.4951], ["O", 0.5131, 0.4047, 0.684], ["O", 0.9171, 0.1943, 0.5815], ["Mg", 0.7061, 0.0634, 0.5254], ["O", 0.3165, 0.2386, 0.4221], ["Mg", 0.9389, 0.052, 0.2218], ["O", 0.1798, 0.1067, 0.694], ["N", 0.9538, 0.2119, 0.8985], ["Mg", 0.0705, 0.1695, 0.7341], ["O", 0.6138, 0.2466, 0.3777], ["O", 0.683, 0.9586, 0.6662], ["N", 0.0389, 0.571, 0.7219], ["Mg", 0.4502, 0.177, 0.4255], ["Mg", 0.0679, 0.4093, 0.7434], ["N", 0.5115, 0.3449, 0.5693], ["Mg", 0.4434, 0.9381, 0.4609], ["Mg", 0.4684, 0.8145, 0.5587], ["Mg", 0.2844, 0.015, 0.721], ["N", 0.7127, 0.4167, 0.7828], ["Mg", 0.7265, 0.2747, 0.4603], ["N", 0.2732, 0.9864, 0.8775], ["H", 0.4956, 0.3656, 0.2208], ["H", 0.0024, 0.5982, 0.2069], ["H", 0.1601, 0.2811, 0.2127], ["H", 0.3747, 0.3399, 0.1851], ["H", 0.8723, 0.1926, 0.9196], ["H", 0.0129, 0.6108, 0.8828], ["H", 0.0307, 0.2469, 0.9234], ["H", 0.6386, 0.1836, 0.8895]]}, "definitions": "The barrier for holes is the channel's valence edge less the insulator's, and that for electrons is the insulator's conduction edge less the channel's. By our own rule, the glass's valence edge passes over one filled level for every 20 anions, which in oxides usually puts it 0.2 to 0.7 eV under the highest, and with nitrogen can put it further. Its conduction edge passes over up to as many empty levels that are spread over fewer than ten atoms.", "run_times": ["r²SCAN and HSE06 on the channel in our DFT code, 2 runs (3 to 12 atoms): 24 to 45 s each on 16 vCPUs (AMD EPYC, Intel Xeon).", "melt, quench and vibrations of the glass with PET-MAD, 6 runs (140 atoms): 3,152 to 3,461 s each on 4 vCPUs (AMD EPYC).", "r²SCAN relaxation of the glass in our DFT code, 6 runs (140 atoms): 93 to 361 s each on 16 vCPUs (AMD EPYC).", "levels of the glass in our DFT code, once with HSE06 and twice with dielectric-dependent PBE0, 6 runs (140 atoms): 344 to 725 s each on 16 vCPUs (AMD EPYC, Intel Xeon).", "melt and quench of the film with PET-MAD, 16 runs (176 atoms): 1,293 to 3,544 s each on 4 vCPUs (AMD EPYC, Intel Xeon).", "relaxation of the sheet on the film with PET-MAD and D3, 16 runs (212 atoms): 464 to 1,231 s each on 4 vCPUs (AMD EPYC, Intel Xeon).", "r²SCAN+rVV10 relaxation of the stack in our DFT code, 16 runs (212 atoms): 99 to 237 s each on 16 vCPUs (AMD EPYC, Intel Xeon)."]}